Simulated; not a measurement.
{"formula": "Ni5Sn3", "space_group": "C2/c", "property": "electric field gradients and quadrupole couplings", "method": {"name": "r²SCAN", "program": "our DFT code", "known_error": "In our tests on 74 crystals, 83 quadrupole couplings of various elements lay typically 10% from the measured ones, and within 25% four times in five, though small ones can be far off."}, "notes": ["The gradients are for atoms at rest. Vzz is the tensor's principal value of largest size. A coupling is the size of eQVzz/h, for the isotope's tabulated quadrupole moment Q (Stone, IAEA, INDC(NDS)-0833, 2021). A site's number counts its element's sites in the structure's order.", "Spin–orbit coupling is left out, which can move the gradients at and beside Sn. In our tests it moved some heavy elements' by next to nothing, and Bi's in Bi₂Se₃ by over half."], "caution": "Some of these results are doubtful; see the notes after them.", "structure": {"cell": {"a": 11.14, "b": 7.124, "c": 6.656, "beta": 119.89}, "sites": [["Ni", "4c", 0.25, 0.25, 0], ["Ni", "8f", 0.0826, 0.2418, 0.1642], ["Ni", "8f", 0.1718, 0.0858, 0.5887], ["Sn", "4e", 0, 0.8942, 0.25], ["Sn", "8f", 0.148, 0.4327, 0.5504]], "relaxed_in": "r²SCAN", "starting_structure": "a guess, made by putting other elements into another crystal's structure, and relaxing or resizing it with learned potentials"}, "values": {"sites": {"Ni1": {"Vzz_1e21_V_per_m2": -2.47, "asymmetry": 0.35, "Vzz_axis": "at 24° to its shortest bond (to Ni)", "isotope": "61Ni", "quadrupole_coupling_size_MHz": 9.69, "highest_NQR_line_MHz": 4.94}, "Ni2": {"Vzz_1e21_V_per_m2": -2.12, "asymmetry": 0.38, "Vzz_axis": "at 19° to its shortest bond (to Ni)", "isotope": "61Ni", "quadrupole_coupling_size_MHz": 8.3, "highest_NQR_line_MHz": 4.25}, "Ni3": {"Vzz_1e21_V_per_m2": 1.68, "asymmetry": 0.27, "Vzz_axis": "at 64° to its shortest bond (to Sn)", "isotope": "61Ni", "quadrupole_coupling_size_MHz": 6.6, "highest_NQR_line_MHz": 3.34}, "Sn1": {"Vzz_1e21_V_per_m2": -12.6, "asymmetry": 0.55}, "Sn2": {"Vzz_1e21_V_per_m2": -17.1, "asymmetry": 0.28}}}, "ground_state": {"method": "r²SCAN", "program": "our DFT code", "energy_above_hull_meV_per_atom": 21, "magnetic_order": "none"}, "notes_on_the_results": {"notes": ["By Löwdin's projections, Ni1's d orbitals hold 8.95 electrons, and dxy + dx²−y² − (dxz + dyz)/2 − dz² is +0.01, with z along the axis of Vzz; Ni2's d orbitals hold 8.95 electrons, and dxy + dx²−y² − (dxz + dyz)/2 − dz² is +0.02, with z along the axis of Vzz; Ni3's d orbitals hold 8.98 electrons, and dxy + dx²−y² − (dxz + dyz)/2 − dz² is +0.03, with z along the axis of Vzz. These counts move charge from anions to cations, so they compare only between sites with like neighbours, and to about 0.03 electron. A positive imbalance makes Vzz more positive, but uneven p orbitals, which aren't counted, often outweigh it.", "The gradient at Ni1, Ni2 and Ni3 is less sure than the known error says. In our repeats of gradients over 0.3 × 10²¹ V/m² that passed our other checks, our DFT code's and VASP's sizes differed by over a quarter at 17 of 48 sites of Ni and 12 of 44 of Ir, against 4% of all others.", "At Sn1 and Sn2, a coarser mesh of k-points may change the gradient by up to a quarter, or by 0.04 × 10²¹ V/m² where it is small."]}, "run_times": {"this_property": ["Our DFT code, r²SCAN single point with electric field gradients, 2 runs (16 atoms): 47 s (392 k-points) and 90 s (810 k-points) on 16 vCPUs (Intel Xeon).", "Our DFT code, r²SCAN single point (16 atoms, 392 k-points): 76 s on 16 vCPUs (Intel Xeon).", "Together these used 57 vCPU-minutes."]}}